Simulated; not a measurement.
{"formula": "SrRh2Zn2", "space_group": "I4/mmm", "property": "optical response and colour of a metal", "method": {"name": "r²SCAN", "program": "dft", "known_error": "In our tests on 21 metals, its reflectance near 633 nm missed the measured one by 4 percentage points in the median, but by 19 to 28 in copper, TiN and AuAl₂, and in an earlier test by 38 in VN."}, "notes": ["The spectrum is that of independent particles, without local fields or spin–orbit coupling. The free electrons' damping isn't calculated, but taken as 0.1 eV. The transitions between bands are smeared by 0.1 eV, and their lifetimes, which would smooth peaks and dips, are left out.", "A reflectance is a flat surface's at normal incidence, and the colour is that of its mirror reflection in daylight. They and ε are means over polarisations. The film is free-standing and has that mean ε, and the sunlight is AM1.5G. The sphere is far smaller than the wavelength, and a value for a range is a mean over photon energy. The dip is the lowest clear local minimum from 390 to 750 nm, and its place is only rough.", "The lowest plasmon is taken as the first energy at which ε₁ rises through zero with an ε₂ under 2, or under 5 if that zero is sharp. The strongest peak of energy loss can lie far higher. Over 8 eV ε₁ often grazes zero, so the plasmon can be many eV wide, and another zero could have counted. Its energy hasn't been tested against measurement."], "structure": {"cell": {"a": 4.266, "c": 20.759}, "sites": [["Sr", "4e", 0, 0, 0.1314], ["Rh", "4d", 0, 0.5, 0.25], ["Rh", "4e", 0, 0, 0.4341], ["Zn", "4c", 0, 0.5, 0], ["Zn", "4e", 0, 0, 0.3124]], "relaxed_in": "r²SCAN", "starting_structure": "a calculated one from the Alexandria database"}, "values": {"unscreened_plasma_energy_of_free_electrons_eV": 3.89, "least_unscreened_plasma_energy_over_polarisations_eV": 3.32, "polarisation_of_plasmon_and_onset": "across c", "lowest_plasmon_eV": 11.27, "interband_onset_eV": null, "reflectance_percent": {"450 nm": 46, "550 nm": 54, "633 nm": 60, "650 nm": 60}, "permittivity_at_633_nm": {"ε1": -6.9, "ε2": 15}, "dip_in_reflectance": {"wavelength_nm": 470, "reflectance_percent": 45}, "interband_ε2": {"0.5 eV": 95, "0.75 eV": 47, "1 eV": 34, "1.25 eV": 21, "1.5 eV": 18, "2 eV": 14, "3 eV": 9.9, "5 eV": 5.0}, "plasmonic_quality_−ε1/ε2_at_633_nm": 0.47, "colour_CIELAB": {"L*": 79, "a*": 3, "b*": 9, "C*": 10}, "sunlight_absorbed_by_an_opaque_piece_percent": 39, "daylight_through_a_10_nm_film_percent": 37, "width_of_hyperbolic_range_eV": 0.0, "absorption_of_a_small_sphere_in_water_um2_per_um3": {"400 to 700 nm": 24, "700 to 1350 nm": 6.2}, "mean_interband_ε2_from_800_to_2500_nm": 38}, "ground_state": {"method": "r²SCAN", "program": "dft", "energy_above_hull_meV_per_atom": 70, "magnetic_order": "none"}, "notes_on_the_results": {"notes": ["The free electrons' plasma energy is 3.89 eV (4.1 across c and 3.3 along c). The plasmon is given for light polarised across c, where the crystal conducts best. That polarisation's ε₁ first rises through zero at 6.24 eV, but with an ε₂ of 2.4 that is too damped to count as a plasmon. With such a loss a zero counts only if its width is under a fifth of its energy, and this one's width is more than that energy. The lowest zero that is sharp, or has little loss, is the plasmon at 11.27 eV.", "For light polarised across c, the ε₂ of the transitions between bands is already over 1 at 0.3 eV, the lowest energy that is looked at, so no onset is given. A clear window, in which it stays under 1 just above the plasmon, is looked for only where the plasmon lies under 5 eV.", "The absorption of a small sphere of it in water has no strong, clear peak between 0.5 and 5 eV, but rises to 90 μm² per μm³ by 5 eV. The sphere's plasmon needs ε₁ near −3.5 and a small ε₂.", "From 6.24 eV to 6.66 eV, ε₁ is negative for one polarisation and positive for another, and that is the widest of several such stretches. But to count as hyperbolic it has to be larger in size than ε₂ in both, and no such range is 0.05 eV wide. Within that stretch it comes nearest at 6.55 eV, where ε is 0.38 + 2.1i across c and −0.38 + 2.1i along c."]}, "run_times": {"this_property": ["r²SCAN single point with independent-particle optics (10 atoms, 400 k-points, 200-point k-mesh for the optics, 156 bands, k·p interpolation between the k-points): 1.8 min on 4 vCPUs (Intel Xeon)."]}}